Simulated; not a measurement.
{"formula": "FrHPO3F", "space_group": "P-1", "property": "band gap", "method": {"name": "HSE06, without phonons or spin–orbit coupling, but for the values that name the coupling", "program": "dft"}, "notes": ["The change that spin–orbit coupling makes to the gap is from HSE06 made self-consistent with it.", "The remaining notes are on the crystal's structure and ground state.", "Nearly all the compounds of Fr from which the hull is built are copies of like elements' compounds, so a missing competing phase is likelier than usual."], "structure": {"cell": {"a": 5.556, "b": 6.003, "c": 7.914, "alpha": 110.44, "beta": 101.52, "gamma": 91.11}, "sites": [["Fr", "2i", 0.0956, 0.3619, 0.2309], ["H", "2i", 0.4634, 0.8152, 0.5334], ["P", "2i", 0.3435, 0.1312, 0.7307], ["O", "2i", 0.1278, 0.1696, 0.8177], ["O", "2i", 0.3608, 0.8565, 0.6322], ["O", "2i", 0.3842, 0.2698, 0.6114], ["F", "2i", 0.4164, 0.7973, 0.1055]], "relaxed_in": "r²SCAN", "starting_structure": "a guess, made by putting other elements into another crystal's structure, with its cell estimated from like compounds, by learned potentials and a fit to DFT's volumes"}, "values": {"band_gap_eV": 6.72, "gap_type": "direct", "valence_top_at": "Γ", "conduction_bottom_at": "Γ", "least_direct_gap_eV": 6.72, "band_gap_with_spin_orbit_eV": 6.69, "least_direct_gap_with_spin_orbit_eV": 6.69}, "ground_state": {"method": "r²SCAN", "program": "dft", "energy_above_hull_meV_per_atom": 0, "band_gap_eV": 5.7, "band_gap_with_spin_orbit_eV": 5.69, "magnetic_order": "none"}, "notes_on_the_results": {"on_the_method": {"known_error": "In our tests on 19 crystals other than halides to which it gave over 6 eV, HSE06 missed the measured gap, mostly an edge of absorption, by 0.65 eV on average, and was usually too narrow."}}, "run_times": {"this_property": ["HSE06 single point with band energies (14 atoms, 30 k-points, bands at 6 k-points): 21 s on 16 vCPUs (Intel Xeon).", "HSE06 single point (14 atoms, 18 k-points): 9 s on 16 vCPUs (Intel Xeon).", "HSE06+SOC single point (14 atoms, 18 k-points): 2.9 min on 32 vCPUs (Intel Xeon).", "Together these used 99 vCPU-minutes."]}}